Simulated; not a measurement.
{"formula": "CaCoCmO4", "space_group": "I4mm", "property": "a calculation that gave no result", "of": {"calculation": "the spins' linear response", "settings": {"transition": "Néel", "functional": "r2SCAN"}}, "method": {"name": "the spins' linear response, for the crystal as relaxed in r²SCAN+U (U = 2.3 eV on Co)", "program": "dft"}, "notes": ["The remaining notes are on the crystal's structure and ground state.", "Nearly all the compounds of Cm from which the hull is built are copies of like elements' compounds, so a missing competing phase is likelier than usual.", "In our tests on oxides, the gap in r²SCAN with a U missed measured ones by 0.5 eV on average, and was about as often too wide as too narrow.", "With spin–orbit coupling a gap in r²SCAN+U is usually too narrow, so it needn't be nearer the real one than the gap without.", "r²SCAN+U can choose the wrong magnetic order, or give one to a crystal that really has none."], "structure": {"cell": {"a": 3.724, "c": 11.863}, "sites": [["Ca", "2a", 0, 0, 0], ["Co", "2a", 0, 0, 0.3654], ["Cm", "2a", 0, 0, 0.7197], ["O", "2a", 0, 0, 0.1939], ["O", "2a", 0, 0, 0.5277], ["O", "4b", 0, 0.5, 0.3563]], "relaxed_in": "r²SCAN+U (U = 2.3 eV on Co)", "starting_structure": "a guess, made by putting other elements into another crystal's structure, with its cell estimated from like compounds, by learned potentials and a fit to DFT's volumes"}, "ground_state": {"method": "r²SCAN+U", "program": "dft", "energy_above_hull_meV_per_atom": 33, "magnetic_order": "antiferromagnetic"}, "notes_on_the_results": {"notes": ["The calculation in r²SCAN gave no ordering temperature. The response leaves out the U with which the crystal was relaxed. The response couldn't be completed, as happens where a moment dies on the finer mesh or the state is unstable, so there are no values."]}, "run_times": {"this_calculation": ["r²SCAN single point (14 atoms, 5×5×5 k-mesh, spin-polarised, light settings): 32 s on 16 vCPUs (Intel Xeon).", "r²SCAN single point with exchange couplings, stopped by an error (14 atoms, 160 k-points, spin-polarised): 6.4 min on 16 vCPUs (Intel Xeon).", "Together these used 1.8 vCPU-hours."]}}